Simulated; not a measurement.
{"step": "Al(CH3)2Cl* → Al(CH3)Cl* + CH3*", "covered_by": "I*, 9 in the cell, or 6.6 a nm²", "face": "γ-TiAl(110)", "about": "Part of a network of reactions for the thermal atomic layer deposition of TiAl on itself. The slab was cut from the crystal at rev-vdW-DF2's lattice (a = 2.808, c = 4.064 Å), and is 8.4 Å thick, with its lowest 57% of atoms held and Al outermost. Its indices are those of the usual four-atom cell, whose a is √2 times that one. In rev-vdW-DF2 it had the lowest surface energy, by only 1 to 3%, of 8 endings of 5 low-index faces that aren't polar, each in its smallest cell, at chemical potentials midway between those of the film's equilibria with its two neighbouring solids. In rev-vdW-DF2's tests of this slab with Cl, CO and an adatom, a finer k-mesh than the energies' moved an energy of adsorption by up to 0.02 eV (1.3%), a wider cell (where the site was the same) by 0.02 eV (1.4%), and more held layers by 0.09 eV (6.0%), where the percentages are of those energies' mean size. The film is taken to be this form of the crystal, though it may grow in another, or be amorphous. The clean slab has no moment in rev-vdW-DF2, but r²SCAN+rVV10 has a magnetic state that is 5 meV an atom lower, which isn't used.", "method": "Plane-wave PAW DFT in our DFT code. rev-vdW-DF2 made the structures and vibrations, from starts that learned potentials proposed, and r²SCAN+rVV10, optB88-vdW and RPBE are single points on those structures. optB88-vdW is close kin to rev-vdW-DF2, so their agreement shows little. RPBE has no dispersion, so it binds large fragments too weakly, to the slab and to each other. A star marks what is adsorbed. Energies are electronic, with no zero-point energy unless they say so. PET-MAD ran with D3 dispersion. The slab is Al48Ti36, with its lowest 48 atoms held, in a cell of 1.37 nm² by 27.5 Å, with a dipole correction. Its k-mesh is 2×2 shifted for structures and 3×3 for energies, which are extrapolated from a Gaussian smearing of 0.2 eV. Each energy had a search for lower electronic states. rev-vdW-DF2's also tested for a magnet, and the other methods have spin only where it found one. In a bond or a structure the slab's atoms are marked (s) and the layer's (l), and z is from the slab's highest atom under the layer alone. Atoms count as bonded within 1.22 times the sum of their covalent radii plus 0.1 Å, and hollows of different stacking aren't told apart. Wavenumbers are with the slab held still, so by the reduced mass the stretch of a bond to one of its atoms is too low, by up to about half where that atom is much the lighter. The layer is held still too, so the stretch of a heavy atom's bond to one of its light atoms can be several times too low. The layer's copies are spectators, and whatever the equation names is added to them. Every structure has that same count, which stay whole on the slab but are arranged anew, and its energy is taken against the layer alone, as its own search arranged it, which needn't be the lowest way. What is added can squeeze the spectators into the rest of a small cell, which can cost more than on a wide face at this coverage. Only a metal atom that is added, bare or in a complex, may bond to spectators, and not if one of its ligands is their like. Any other bond to one counts as another species, and so as another step. Whether such a layer would form, or last at a process's temperature, isn't tested here. Each reactant and product is at its lowest found, in a cell of its own with the whole layer. But Al(CH3)2Cl* was sought by landing the free molecule, so a lower form may lie behind a barrier. A path may pass through such a form, and the values still count from the given one.", "the_layer_alone_in_rev-vdW-DF2": {"copies_by_their_bonds": {"I to 2 Al": 5, "I to 1 Al": 2, "I to 2 Al and 2 Ti": 1, "I to 1 Al and 2 Ti": 1}, "it_rebuilds_the_face": "It moves atoms of the slab by up to about 1.4 Å."}, "search": "The learned potential PET-MAD began 18 scans and 40 guesses with the bonds half made, tried tops in 64 further arrangements of the spectators, and refined the lowest. DFT tried 2 of its lowest paths, and a lower one may exist. Moves between sites, of the spectators too, are taken to be faster than the step.", "known_errors": ["Against 15 barriers of small molecules on Ru, Rh, Ir and NiAl, derived from measurements (three are those of functionals that match molecular beams, one of them RPBE), the mean absolute error was 0.41 eV (46% of the mean size) in rev-vdW-DF2, 0.50 (55%) in r²SCAN+rVV10, 0.35 (39%) in optB88-vdW and 0.16 (18%) in RPBE. On average rev-vdW-DF2 put the 7 from the gas 0.56 eV (77%) too low, the 5 splittings on the surface 0.29 eV (31%) too low and the 3 recombinations 0.28 eV (22%) too high. In rev-vdW-DF2, 29 differences between them of over 0.2 eV (0.87 on average) were 58% off, and 86% had the right sign. So rev-vdW-DF2 missed our pass mark (0.2 eV and 25%, with differences under 50% off and 85% right in sign). RPBE met it. Trends between faces are barely tested. No measured case had a halogen, a precursor or a large ligand, or was on Mo or a silicide.", "In all 26 whole reactions that were checked against tabulated enthalpies (of metal halides, carbonyls and RuO₄), all four methods put the way from the gaseous precursor to the film too far uphill, by a mean 1.6 to 1.9 eV a molecule (47% to 57% of the mean size). Their spread doesn't show this error, and how it's shared among the steps is unknown.", "That check is of clean faces. Among spectators only two values were checked, water's binding among O on Ru and CO's barrier to burning among O on Rh (with 0.44 of a layer, against the measured 0.5), and the mean absolute error was 0.18 eV (20% of the mean size) in rev-vdW-DF2, 0.33 (37%) in r²SCAN+rVV10, 0.18 (21%) in optB88-vdW and 0.27 (30%) in RPBE. These are too few for a pass.", "A lower arrangement may exist. A fragment that is no step's reactant has seldom had such a start.", "Of 161 random states and tops on covered faces, a search twice as long from another seed found one lower by over 0.1 eV for 29 (18%), by 1.12 eV at most, and only a higher one for 25. It found one for 1 of the 2 that had none.", "In 14 random cases with no spin in the narrower cells, VASP's r²SCAN+rVV10 gave the saddles' heights over their two ends within 0.008 eV of this program's on average (1.0% of their mean size), and 0.04 eV at worst."], "outcome": "The top is a saddle that was converged on DFT's forces, with a negative curvature along its mode. DFT relaxations from its two sides gave the structures before and after it. Those could stop at 0.05 eV/Å, so either may be a shelf and no true minimum.", "top_above_the_reactants_eV": {"covered": {"rev-vdW-DF2": 1.98, "r²SCAN+rVV10": 1.71, "optB88-vdW": 2.43, "RPBE": 2.95, "range": "1.24 eV, 55% of their mean size (0.72 eV without RPBE)"}, "clean": {"rev-vdW-DF2": 0.08, "r²SCAN+rVV10": 0.11, "optB88-vdW": 0.08, "RPBE": 0.08}}, "top_above_the_free_molecule_eV": {"covered": {"rev-vdW-DF2": 1.11, "r²SCAN+rVV10": 0.83, "optB88-vdW": 1.43, "RPBE": 3.11, "range": "2.28 eV, 141% of their mean size (0.60 eV without RPBE)", "signs": "agree"}, "clean": {"rev-vdW-DF2": -1.22, "r²SCAN+rVV10": -1.37, "optB88-vdW": -1.21, "RPBE": -0.42}}, "rise_of_the_top_from_the_clean_face_eV": {"rev-vdW-DF2": 2.33, "r²SCAN+rVV10": 2.2, "optB88-vdW": 2.64, "RPBE": 3.53, "range": "1.33 eV, 50% of their mean size (0.44 eV without RPBE)", "signs": "agree"}, "rates": {"about": "By transition-state theory, at kT/h over the highest in free energy of the top and the two sides, with no tunnelling, diffusion or count of equivalent paths. Where two fragments meet, a constant is per site, and is to be multiplied by both coverages. The adsorbate's atoms vibrate harmonically on a rigid slab, with imaginary modes and those under 50 cm⁻¹ raised to that, which understates the entropy of what is loosely bound. They leave out the layer's own vibrations and the entropy of its arrangements. The products apart have no energy here, so no rise to them is counted.", "°C": [200, 300, 400], "forward": {"rev-vdW-DF2_zero_point_change_to_the_top_eV": 0.02, "rev-vdW-DF2_prefactor_over_the_top_at_300_°C_per_s": "5.3e+10", "log10_rate_constant_per_s": {"rev-vdW-DF2": [-10.5, -6.8, -4.2], "r²SCAN+rVV10": [-7.6, -4.5, -2.2], "optB88-vdW": [-15.3, -10.8, -7.6], "RPBE": [-20.9, -15.4, -11.6], "range": [13.3, 10.9, 9.4], "range_without_RPBE": [7.7, 6.3, 5.4]}}, "from_the_gas": {"about": "Of an ideal gas that is trapped at every collision, and then either leaves or takes this step, on 15 sites a nm². It assumes a free way to where the path begins, which may be a ready hole in the layer, so the real chance may be orders of magnitude lower.", "collisions_per_site_and_s_at_10_Pa": [8400.0, 7600.0, 7000.0], "log10_chance_per_collision_if_the_way_in_is_free": {"rev-vdW-DF2": [-19.6, -17.4, -15.8], "r²SCAN+rVV10": [-16.6, -14.9, -13.7], "optB88-vdW": [-23.1, -20.3, -18.2], "RPBE": [-41.0, -35.0, -30.8], "range": [24.4, 20.1, 17.1], "range_without_RPBE": [6.5, 5.4, 4.5]}}}, "in_rev-vdW-DF2": {"apart": {"Al(CH3)2Cl*": "Cl to 1 Al; Al to a spectator's I"}, "along_the_path": {"before": {"eV_against_the_top_on_the_structures_mesh": 0.0, "parting_Al1–C6_Å": 2.25, "bonded": "Al to 3 Al and 1 Ti; C to 1 Al; Cl to 1 Al"}, "top": {"eV_against_the_top_on_the_structures_mesh": 0.0, "parting_Al1–C6_Å": 2.43, "bonded": "Al to 3 Al and 1 Ti; C to 1 Al; Cl to 1 Al"}, "after": {"eV_against_the_top_on_the_structures_mesh": -0.16, "parting_Al1–C6_Å": 3.19, "bonded": "Al to 3 Al and 1 Ti; C to 1 Al; Cl to 1 Al"}}, "at_the_top": {"bonds_to_the_slab_Å": {"Al1–Al(s)": [2.61, 2.81, 2.87], "Al1–Ti(s)": [2.92], "C6–Al(s)": [2.05], "Cl10–Al(s)": [2.35]}, "own_bonds_Å": {"Al1–C2": 1.98, "Al1–C6": 2.43, "Al1–Cl10": 2.38}, "bader_charge_e": -1.04, "bader_charges_e": {"Al1": 1.32, "C2": -0.68, "C6": -0.91, "Cl10": -0.88}, "work_function_eV": {"the_layer_alone": 4.96, "with_it": 5.02}, "wavenumbers_cm-1": "95 107 132 148 172 181 207 219 252 265 290 317 421 555 596 652 672 682 1173 1191 1370 1380 1399 1404 2865 2936 2981 3011 3033 3045", "to_the_nearest_spectators_Å": ["H7–I(l) 2.71", "H8–I(l) 3.08", "C2–I(l) 3.45"], "structure_Å": "Al1 0.00 0.00 1.05; C2 -0.95 -0.48 2.72; H3 -1.05 -1.56 2.86; H4 -1.95 -0.03 2.81; H5 -0.33 -0.09 3.54; C6 0.63 2.08 2.12; H7 1.01 3.11 2.26; H8 -0.37 2.10 2.57; H9 1.30 1.45 2.71; Cl10 2.07 -0.96 1.71; Ti(s) -0.02 0.49 -1.83; Al(s) -2.11 -0.84 -0.71; Al(s) 2.11 -0.78 -0.64; Al(s) 0.84 2.28 0.09; I(l) 2.44 5.41 1.99; I(l) -1.88 4.75 2.15; I(l) -3.40 -2.44 1.28"}}, "notes": ["Al(CH3)2Cl* is bound differently on the clean face (Al to 4 Al and 1 Ti; C to 1 Al; Cl to 1 Al), so the two faces' values are of unlike states.", "In RPBE the reactant lies above the free molecule at this structure, so barriers and rates from that state mean little there."], "doubts": ["Some of these results are doubtful; see the notes after them."], "notes_on_the_results": {"doubts": ["Al(CH3)2Cl*, with the layer, moves an atom of the slab by about 1.95 Å, so it doesn't simply lie on the face as that was cut.", "In rev-vdW-DF2 1 of 7 starts of Al(CH3)2Cl* didn't stay as they were. The lowest of those moved an atom of the surface by 2.5 Å, 0.20 eV below the given state, which may be short-lived.", "On a rigid slab the saddle has no imaginary mode, so its lowest one is left out of the rates.", "The top, with the layer, moves an atom of the slab by about 1.44 Å, so it doesn't simply lie on the face as that was cut."]}, "run_times": ["a search for a fragment's layers with the learned potential PET-MAD (98 atoms): 3,513 s on 16 vCPUs (AMD EPYC).", "anneals by molecular dynamics, and relaxations with a learned potential, and not DFT (93 atoms): 128 s on one shared H100.", "relaxations with a learned potential, and not DFT (93 atoms): 2 s on one shared H100.", "rev-vdW-DF2 relaxation of a slab in our DFT code, 5 runs (93 atoms): 62 to 315 s each on 16 vCPUs (AMD EPYC).", "rev-vdW-DF2 single point on a slab in our DFT code, with a search for lower electronic states, 4 runs (93 to 103 atoms): 28 to 578 s each on 16 vCPUs (AMD EPYC, Intel Xeon).", "a search for a fragment's poses with the learned potential PET-MAD (94 atoms): 450 s on 16 vCPUs (AMD EPYC).", "a search for a step's saddles with the learned potential PET-MAD, 2 runs (94 to 103 atoms): 1,045 to 1,638 s each on 16 vCPUs (AMD EPYC, Intel Xeon).", "a search for a fragment's poses among spectators with the learned potential PET-MAD (103 atoms): 2,220 s on 16 vCPUs (AMD EPYC).", "rev-vdW-DF2 search for a saddle and its ends in our DFT code, with the learned potential PET-MAD choosing the steps (103 atoms): 1,912 s on 16 vCPUs (Intel Xeon).", "r²SCAN+rVV10 single point on a slab in our DFT code, with a search for lower electronic states, 2 runs (93 to 103 atoms): 187 to 591 s each on 16 vCPUs (AMD EPYC, Intel Xeon).", "optB88-vdW single point on a slab in our DFT code, with a search for lower electronic states, 2 runs (93 to 103 atoms): 81 to 210 s each on 16 vCPUs (Intel Xeon).", "RPBE single point on a slab in our DFT code, with a search for lower electronic states, 2 runs (93 to 103 atoms): 47 to 169 s each on 16 vCPUs (AMD EPYC, Intel Xeon).", "rev-vdW-DF2 force constants of an adsorbate by finite differences in our DFT code, 2 runs (103 atoms): 781 to 1,181 s each on 16 vCPUs (AMD EPYC, Intel Xeon)."]}